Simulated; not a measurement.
{"formula": "Ag3RuO4", "space_group": "P4_122", "property": "altermagnetism and spin splitting", "method": {"name": "r²SCAN", "program": "dft", "known_error": "Its classing of a given order agreed with a second analysis for all 137 antiferromagnets in our tests, so it is as sure as the calculated order and structure."}, "notes": ["The remaining notes are on the crystal's structure and ground state.", "r²SCAN can choose the wrong magnetic order, or give one to a crystal that really has none."], "caution": "The crystal's structure or ground state is in some doubt; see the notes after the results.", "structure": {"cell": {"a": 7.138, "c": 8.384}, "sites": [["Ag", "4a", 0, 0.1888, 0], ["Ag", "4a", 0, 0.743, 0], ["Ag", "4b", 0.5, 0.7996, 0], ["Ru", "4b", 0.5, 0.2844, 0], ["O", "8d", 0.0967, 0.3077, 0.7369], ["O", "8d", 0.3063, 0.486, 0.9829]], "relaxed_in": "r²SCAN", "starting_structure": "a measured one from the Crystallography Open Database"}, "values": {"is_altermagnet": false, "largest_spin_moment_within_a_sphere_μB": 1.45, "best_other_order_less_best_altermagnet_meV_per_magnetic_atom": -3.5}, "ground_state": {"method": "r²SCAN", "program": "dft", "energy_above_hull_meV_per_atom": 16, "magnetic_order": "antiferromagnetic"}, "notes_on_the_results": {"notes": ["In the calculated order, spins are parallel out to 5.20 Å, and opposed in all of the Ru–Ru pairs at 5.84 Å and in all at 6.17 Å. The real crystal's pattern can be another.", "It isn't an altermagnet, since a translation takes one spin's atoms to the other's, which makes the two spins' bands the same at every k-point. Of the orders that were searched, the best altermagnet lies 3.5 meV per Ru higher.", "The remaining notes are on the crystal's structure and ground state.", "Without a U, the gap in r²SCAN of a compound with moments on an open d shell can be several times too narrow.", "The ground state leaves out spin–orbit coupling, which is strong on Ru, and can change or remove the moments, and with them the order and any gap."]}}